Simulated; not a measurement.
{"formula": "MgRu4Si3", "space_group": "P4/mmm", "property": "Bader charges", "method": {"name": "r²SCAN, with Bader's analysis of the density", "program": "our DFT code", "known_error": "In our tests on over 100 crystals, our DFT code's and VASP's mean charges of an element differed by 0.01 e in the median, and by about 0.3 e at most, in perchlorates, where our DFT code's match a calculation with all the electrons."}, "notes": ["Sites are numbered by element in the order of the structure's list, and are given only where an element's atoms differ by 0.05 e or more.", "A Bader charge is not an oxidation state: in a salt it's usually smaller, and in an alloy it also counts how the atoms share the space.", "Our own script averages the atoms' charges, and gives any maximum of the density on a bond between two like atoms of a non-metal or metalloid to those atoms.", "Electrons between the atoms, as in an electride, count as an atom's unless the density has a maximum there."], "values": {"mean_charges_e": {"Mg": 1.61, "Ru": -0.91, "Si": 0.68}, "charges_of_unlike_sites_e": {"Si1": 0.88, "Si2": 0.32, "Si3": 0.83}, "mean_basin_volumes_Å3": {"Mg": 4.5, "Ru": 16.5, "Si": 10.3}}, "structure": {"cell": {"a": 4.145, "c": 5.912}, "sites": [["Mg", "1a", 0, 0, 0], ["Ru", "4i", 0, 0.5, 0.263], ["Si", "1b", 0, 0, 0.5], ["Si", "1c", 0.5, 0.5, 0], ["Si", "1d", 0.5, 0.5, 0.5]], "relaxed_in": "r²SCAN", "starting_structure": "a calculated one from the Alexandria database"}, "ground_state": {"method": "r²SCAN", "program": "our DFT code", "energy_above_hull_meV_per_atom": 0, "magnetic_order": "none"}, "run_times": {"this_property": ["Our DFT code, r²SCAN single point with Bader charges (8 atoms, 864 k-points): 23 s on 4 vCPUs (AMD EPYC)."]}}